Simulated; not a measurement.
{"formula": "SrZnOSe", "space_group": "P6_3mc", "property": "orbital make-up of the electronic states", "method": {"name": "r²SCAN, with Löwdin's projections of the states", "program": "our DFT code", "known_error": "In our tests on 61 crystals, our DFT code and VASP agreed within 0.05 eV on a centre and 1 point on a share nine times in ten, but another choice of orbitals often changes a share by 10 to 60% of itself, and typically moves a centre by 0.1 eV, or by 0.3 for an early metal's d and 0.7 for a metal's p."}, "notes": ["Our DFT code projects the states on free atoms' orbitals, made orthogonal by Löwdin's method, and our own script averages over energy, so counts and shares are approximate.", "A shell's centre is the mean energy of the middle 80% of its filled states, over all its element's atoms, and its marks are the means around their 10% and 90% points. Its count includes its share of the bonds, so a formally empty shell has one too.", "What a shell has below the lowest energy that is counted, as in the 2s bands of N, O and F, is left out, so its count can be short.", "In our tests against measurement (in arXiv:1505.05245 and arXiv:2007.11150), r²SCAN put the d states of Zn and Cd 1.6 to 3.2 eV too high.", "Energies are from the valence-band top, and states are counted down to −12 eV, or −17 for Zn 3d. A shell may have gaps between its marks, so its centre is a mean and needn't be a level. Weight in a distant band can pull a mark far out, and the centre too.", "The shares of the highest filled and the lowest empty state are means over any states that are degenerate with them. Those within 0.3 eV can differ, since a flatter band nearby can outweigh that state.", "The empty d shell of Sr is projected on for the shares, and not for the counts.", "The d shell of Sr is wide enough to take in part of the neighbours' states, so its weight in the filled states can be too high.", "These states are calculated without spin–orbit coupling, which would split Se 4p.", "The remaining notes are on the crystal's structure and ground state.", "The gap in r²SCAN is typically 20 to 30% too narrow, by our tests."], "caution": "Some of these results are doubtful; see the notes after them.", "values": {"filled_shells": {"Zn 3d": {"electrons_per_atom": 10.0, "centre_eV": -5.77, "lower_mark_eV": -5.9, "upper_mark_eV": -5.0}, "O 2p": {"electrons_per_atom": 5.4, "centre_eV": -1.62, "lower_mark_eV": -3.7, "upper_mark_eV": -0.7}, "Se 4p": {"electrons_per_atom": 5.3, "centre_eV": -1.97, "lower_mark_eV": -4.6, "upper_mark_eV": -0.6}}, "shares_within_0.3_eV_of_the_valence_band_top_percent": {"Se 4p": 78, "O 2p": 12, "Zn 3d": 6, "Sr 4d": 2, "the rest": 2}, "shares_within_0.3_eV_of_the_conduction_band_bottom_percent": {"Se 4p": 7, "O 2p": 3, "Sr 4d": 1, "the rest": 89}, "shares_of_the_highest_filled_state_percent": {"Se 4p": 82, "O 2p": 10, "Zn 3d": 6, "Sr 4d": 1, "the rest": 1}, "shares_of_the_lowest_empty_state_percent": {"Se 4p": 3, "O 2p": 3, "the rest": 94}}, "structure": {"cell": {"a": 4.02, "c": 11.805}, "sites": [["Sr", "2b", "1/3", "2/3", 0], ["Zn", "2a", 0, 0, 0.2187], ["O", "2a", 0, 0, 0.0588], ["Se", "2b", "1/3", "2/3", 0.2977]], "relaxed_in": "r²SCAN", "starting_structure": "a calculated one, made by putting other elements into a structure from the Materials Project or the Crystallography Open Database and relaxing it with the learned potential PET-OMat"}, "ground_state": {"method": "r²SCAN", "program": "our DFT code", "energy_above_hull_meV_per_atom": 0, "magnetic_order": "none"}, "notes_on_the_results": {"notes": ["The rest of the states lies in shells that aren't named, such as most elements' outer s, or in no orbital, as between the atoms. At the conduction-band bottom it is so large that the named shells are a poor description. Most metals' empty p shells aren't projected on, so their neighbours' counts and shares take in part of that weight."]}, "run_times": {"this_property": ["Our DFT code, r²SCAN single point with density of states, 2 runs (8 atoms, 147 k-points, 1,280-point k-mesh for the density of states): 11 to 14 s each on 16 vCPUs (AMD EPYC).", "Of these, the runs added for the analysis of the shells used 2.9 vCPU-minutes.", "Of these, the runs added for the analysis of the band edges used 3.7 vCPU-minutes."]}}